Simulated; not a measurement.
{"material": "amorphous SiO₂/largely crystalline HfO₂ with an oxide layer of Ca, at 3.6×10¹⁴ cations/cm²", "family": "thinner and thicker dipole layers between amorphous silica and largely crystalline hafnia", "design": {"dopant": "Ca", "codopant": null, "share": 50, "cations": 4}, "added_cations_1e14_per_cm2": {"Ca": 3.63}, "method": "Learned potentials made this structure. NEP89 quenched the two films, and PET-MAD relaxed them, and then, with every mass set to 25 u, melted the middle of the stack at 5000 K, held it at 3200 K for 4.5 ps, cooled it to 1400 K in 9 ps and then to 100 K, and relaxed it. r²SCAN at 500 eV (PAW, Γ point, dipole correction) then relaxed it for up to 12 steps, towards 0.12 eV/Å. Atoms tagged 0 stayed where the potentials put them, and those tagged 2 moved as one body. The undoped stacks' and crystalline oxides' values were calculated beforehand in the DFT code, with the same PAW files. A threshold shift is the vacuum step of a blank, which is the same stack with a layer of HfO₂, less this stack's. The blank's layer has as many cations as this one. What HSE06 adds to the blank is taken from a blank with eight. No cell was tested for whether bonds still join the silica to the hafnia.", "check_against_measurements": "At this dose the method failed its check. With La, Al and Y, mean shifts from the blank were 0.165 V off, where predicting no shift gives 0.166, though the three came out in the measured order. From the stack with no layer, which wasn't the check's zero, they were 0.05 V off. The measured values were interpolated or scaled from other doses, and the other elements and quantities are unchecked at this one. No measured shift was compared for Ca.", "limits": "There is no silicon channel, gate metal or fixed charge, and the layer was put at the interface by hand. The potentials have no explicit long-range electrostatics. PET-MAD's energies favour large dipoles more than r²SCAN's do, so it probably exaggerates differences between layers. The slab's free faces can set its gap. The melt's height is fixed by an assumed volume for each oxide, which the added thickness mostly repeats.", "note": "This is one small glass. Its step scatters from glass to glass by 0.6 to 1.2 V, depending on the layer, so only the mean of many is a prediction. A state's shares are as the DFT code divides it among the atoms, and another division would give other shares.", "zero_of_the_shifts": "The blank only adds HfO₂ to HfO₂, which should shift nothing, yet its vacuum step lies 0.21 ± 0.05 V from that of the stack with no layer, for an unknown cause. So the zero of these shifts is unsure by about that much, and those from the blank were mostly more negative than the measured ones.", "threshold_shift_of_all_cells_V": {"mean": -0.455, "standard_error": 0.08, "cells": 128, "mean_from_the_stack_with_no_layer": -0.241}, "r2SCAN": {"vacuum_step_hafnia_less_silica_eV": -1.305, "slab_gap_eV": 3.653, "highest_filled_state_shares": {"O": 0.94, "Si": 0.05, "Hf": 0.0, "Ca": 0.01}, "lowest_empty_state_shares": {"O": 0.41, "Si": 0.0, "Hf": 0.59, "Ca": 0.0}, "threshold_shift_V": -0.363, "largest_force_left_eV_per_angstrom": 0.058, "dopants": {"Ca": {"effective_coordination_number": 4.4, "oxygen_bond_angstrom": 2.3, "share_of_its_oxygens_on_Si": 0.87, "share_of_its_oxygens_on_Hf": 0.27}}, "Si_O_Si_bridges": 42, "oxygens_on_one_Si": 12, "O_O_bonds": 0}, "structure_from_the_learned_potentials": {"cell_angstrom": [10.5, 10.5, 28.0], "elements": "O O O Si O O Si O O Si Si Si O O Si Si O Si O Si O Si Si Si O O Si O Si O O O Si Si O O Si O O Si O O Si O O O O O O O O O O Si O Si Si O O Si O O O O O O O O Si O O O O O O O Hf Hf Hf Hf Hf Hf O Hf O Hf O O O O Hf O Hf O O O Hf O O Hf O O O O O O Hf Hf O O O O Hf Hf O O O O O O O O O O Hf O O O O O Hf Hf Hf Hf O Hf O Hf O O O O O Hf O Ca O O Ca O Ca Ca", "tags": "10010000100000111011110111110010001010000100001011110011000110000111010121122221211111121222112222112211111121212121211121222121221122221212122111111111", "positions_angstrom": [[8.167, 1.516, 16.827], [1.394, 6.51, 7.619], [8.62, 4.161, 5.361], [1.101, 6.912, 11.068], [8.257, 10.079, 8.901], [5.277, 7.773, 5.833], [3.845, 8.242, 6.401], [9.301, 0.424, 6.8], [5.291, 8.26, 10.362], [4.896, 7.31, 9.112], [1.675, 0.043, 8.987], [8.517, 4.153, 8.489], [9.757, 8.275, 7.533], [2.667, 0.768, 7.95], [8.497, 10.187, 10.536], [6.806, 1.994, 11.234], [5.54, 2.123, 12.211], [6.628, 7.547, 6.687], [4.449, 5.91, 9.741], [2.342, 9.709, 11.829], [4.025, 2.214, 10.087], [9.573, 6.403, 13.408], [4.367, 3.67, 6.404], [4.839, 8.259, 11.983], [7.141, 0.431, 11.098], [0.122, 7.03, 9.775], [8.919, 4.211, 11.393], [8.838, 7.693, 13.961], [2.022, 5.938, 6.236], [6.277, 7.185, 8.254], [8.632, 8.707, 11.139], [3.202, 4.806, 6.27], [3.911, 0.792, 6.939], [8.727, 9.536, 7.451], [6.522, 2.572, 9.718], [3.847, 7.892, 8.005], [8.091, 1.167, 15.182], [3.892, 2.138, 5.981], [4.679, 3.568, 7.993], [0.535, 7.675, 8.339], [0.061, 2.708, 6.53], [10.434, 3.91, 11.463], [7.195, 4.681, 6.032], [7.486, 8.92, 6.619], [1.434, 8.998, 8.583], [0.747, 5.16, 5.519], [6.847, 5.829, 15.263], [3.81, 9.864, 6.158], [0.266, 6.858, 12.444], [7.976, 2.966, 11.769], [6.195, 8.157, 12.782], [2.836, 2.157, 12.505], [7.202, 4.192, 7.57], [10.064, 4.243, 6.181], [8.468, 5.454, 12.491], [3.686, 5.626, 11.176], [5.148, 2.332, 8.922], [7.341, 6.294, 5.97], [0.371, 0.977, 8.786], [4.071, 2.63, 11.696], [2.178, 0.187, 10.503], [2.702, 7.331, 5.647], [9.688, 4.899, 7.632], [8.979, 2.593, 8.606], [5.714, 4.137, 5.554], [2.099, 5.659, 10.902], [4.248, 4.268, 11.739], [8.337, 4.863, 9.954], [9.943, 1.676, 7.654], [1.969, 8.253, 11.179], [5.21, 1.019, 7.935], [3.904, 9.533, 12.262], [9.979, 0.802, 22.639], [1.25, 9.447, 16.975], [9.988, 9.648, 18.963], [1.23, 3.195, 20.623], [2.982, 4.612, 21.104], [1.229, 1.95, 22.21], [8.235, 7.194, 22.214], [8.228, 4.453, 14.945], [6.481, 4.614, 21.103], [8.321, 3.002, 18.52], [4.684, 4.153, 16.985], [8.342, 8.213, 18.562], [2.726, 7.057, 18.435], [2.957, 0.362, 17.391], [4.64, 6.696, 16.913], [8.241, 8.444, 20.631], [6.452, 4.331, 18.953], [1.231, 5.723, 20.823], [9.982, 9.859, 21.117], [1.233, 8.444, 20.63], [1.139, 3.02, 18.418], [9.972, 7.144, 18.226], [9.985, 8.491, 22.593], [2.981, 8.493, 22.587], [8.231, 1.948, 22.209], [2.979, 3.245, 22.579], [1.473, 4.328, 16.926], [6.273, 5.456, 17.184], [9.98, 3.244, 22.584], [4.73, 0.474, 20.82], [8.196, 9.386, 16.999], [4.678, 1.419, 17.005], [6.388, 9.536, 18.96], [4.716, 9.446, 16.922], [4.702, 8.16, 18.417], [3.048, 5.369, 17.364], [4.732, 5.727, 20.816], [8.055, 4.237, 16.893], [6.478, 3.244, 22.574], [9.964, 4.202, 19.019], [2.979, 9.861, 21.113], [6.395, 0.266, 17.286], [2.986, 6.05, 22.632], [6.542, 1.786, 18.705], [8.233, 0.471, 20.824], [9.962, 1.762, 18.503], [1.303, 1.465, 16.872], [2.93, 1.826, 18.782], [2.98, 0.804, 22.635], [6.674, 7.077, 18.311], [1.228, 0.472, 20.826], [4.728, 3.2, 20.62], [6.48, 9.862, 21.112], [9.519, 0.401, 15.024], [6.482, 6.05, 22.631], [1.373, 10.196, 12.96], [8.236, 3.195, 20.622], [8.233, 5.724, 20.82], [10.106, 0.275, 17.08], [4.766, 2.823, 18.55], [4.729, 1.95, 22.204], [4.734, 7.197, 22.21], [9.981, 6.049, 22.636], [9.982, 4.61, 21.108], [6.796, 0.196, 15.169], [1.232, 7.196, 22.215], [3.058, 4.339, 19.022], [6.483, 8.492, 22.584], [3.039, 9.572, 18.964], [4.732, 8.449, 20.628], [6.478, 0.804, 22.633], [1.081, 8.218, 18.556], [9.929, 5.34, 14.571], [6.878, 8.279, 14.839], [9.699, 0.49, 11.209], [4.073, 6.829, 12.187], [0.824, 1.891, 11.804], [7.991, 2.571, 14.423], [9.83, 9.541, 13.042], [7.384, 7.06, 11.07]]}, "structure_after_r2SCAN": {"cell_angstrom": [10.5, 10.5, 28.0], "elements": "O O O Si O O Si O O Si Si Si O O Si Si O Si O Si O Si Si Si O O Si O Si O O O Si Si O O Si O O Si O O Si O O O O O O O O O O Si O Si Si O O Si O O O O O O O O Si O O O O O O O Hf Hf Hf Hf Hf Hf O Hf O Hf O O O O Hf O Hf O O O Hf O O Hf O O O O O O Hf Hf O O O O Hf Hf O O O O O O O O O O Hf O O O O O Hf Hf Hf Hf O Hf O Hf O O O O O Hf O Ca O O Ca O Ca Ca", "tags": "10010000100000111011110111110010001010000100001011110011000110000111010121122221211111121222112222112211111121212121211121222121221122221212122111111111", "positions_angstrom": [[7.776, 0.879, 16.842], [1.394, 6.51, 7.619], [8.62, 4.161, 5.361], [1.032, 6.808, 11.095], [8.257, 10.079, 8.901], [5.277, 7.773, 5.833], [3.845, 8.242, 6.401], [9.301, 0.424, 6.8], [5.246, 8.266, 10.363], [4.896, 7.31, 9.112], [1.675, 0.043, 8.987], [8.517, 4.153, 8.489], [9.757, 8.275, 7.533], [2.667, 0.768, 7.95], [8.474, 10.102, 10.543], [6.77, 1.909, 11.252], [5.484, 2.048, 12.2], [6.628, 7.547, 6.687], [4.478, 5.9, 9.739], [2.286, 9.659, 11.872], [4.003, 2.212, 10.069], [9.493, 6.088, 13.432], [4.367, 3.67, 6.404], [4.821, 8.212, 11.988], [7.127, 0.355, 11.12], [0.107, 7.0, 9.768], [8.853, 4.121, 11.37], [8.871, 7.403, 14.06], [2.022, 5.938, 6.236], [6.277, 7.185, 8.254], [8.57, 8.601, 11.109], [3.202, 4.806, 6.27], [3.911, 0.792, 6.939], [8.727, 9.536, 7.451], [6.515, 2.521, 9.744], [3.847, 7.892, 8.005], [7.724, 0.619, 15.192], [3.892, 2.138, 5.981], [4.679, 3.568, 7.993], [0.535, 7.675, 8.339], [0.061, 2.708, 6.53], [10.37, 3.819, 11.415], [7.195, 4.681, 6.032], [7.486, 8.92, 6.619], [1.434, 8.998, 8.583], [0.747, 5.16, 5.519], [6.638, 5.267, 15.252], [3.81, 9.864, 6.158], [0.212, 6.568, 12.473], [7.928, 2.884, 11.833], [6.188, 8.019, 12.752], [2.785, 2.19, 12.482], [7.202, 4.192, 7.57], [10.064, 4.243, 6.181], [8.368, 5.361, 12.408], [3.68, 5.593, 11.148], [5.148, 2.332, 8.922], [7.341, 6.294, 5.97], [0.371, 0.977, 8.786], [4.039, 2.611, 11.676], [2.163, 0.116, 10.521], [2.702, 7.331, 5.647], [9.688, 4.899, 7.632], [8.979, 2.593, 8.606], [5.714, 4.137, 5.554], [2.099, 5.624, 10.847], [4.266, 4.246, 11.723], [8.279, 4.81, 9.953], [9.943, 1.676, 7.654], [1.788, 8.203, 11.322], [5.21, 1.019, 7.935], [3.853, 9.458, 12.284], [9.577, 0.017, 22.617], [0.824, 8.722, 16.958], [9.576, 8.896, 18.95], [0.828, 2.41, 20.602], [2.58, 3.827, 21.083], [0.828, 1.164, 22.189], [7.833, 6.409, 22.192], [8.048, 3.939, 14.961], [6.08, 3.828, 21.082], [7.925, 2.306, 18.492], [4.33, 3.419, 16.946], [7.935, 7.496, 18.536], [2.298, 6.298, 18.356], [2.555, -0.375, 17.371], [4.263, 5.951, 16.906], [7.839, 7.658, 20.61], [6.075, 3.59, 18.905], [0.829, 4.938, 20.802], [9.58, 9.073, 21.095], [0.831, 7.659, 20.609], [0.747, 2.266, 18.401], [9.549, 6.422, 18.159], [9.583, 7.706, 22.572], [2.579, 7.707, 22.565], [7.829, 1.162, 22.187], [2.577, 2.46, 22.558], [1.073, 3.563, 16.906], [5.909, 4.741, 17.122], [9.578, 2.458, 22.563], [4.328, -0.311, 20.799], [7.79, 8.694, 16.962], [4.271, 0.692, 16.998], [6.006, 8.788, 18.937], [4.339, 8.72, 16.916], [4.306, 7.415, 18.377], [2.659, 4.604, 17.302], [4.331, 4.942, 20.794], [7.752, 3.599, 16.871], [6.076, 2.459, 22.553], [9.575, 3.458, 19.0], [2.577, 9.076, 21.092], [5.994, -0.428, 17.272], [2.584, 5.265, 22.611], [6.138, 1.043, 18.699], [7.831, -0.315, 20.803], [9.555, 1.017, 18.523], [0.895, 0.737, 16.882], [2.535, 1.068, 18.773], [2.578, 0.019, 22.614], [6.297, 6.328, 18.289], [0.827, -0.313, 20.804], [4.326, 2.415, 20.599], [6.078, 9.076, 21.091], [9.138, -0.182, 15.035], [6.08, 5.265, 22.61], [1.341, 10.191, 13.011], [7.835, 2.41, 20.601], [7.831, 4.938, 20.799], [9.701, -0.43, 17.087], [4.37, 2.091, 18.515], [4.327, 1.165, 22.183], [4.332, 6.411, 22.189], [9.58, 5.263, 22.615], [9.58, 3.825, 21.087], [6.428, -0.352, 15.16], [0.831, 6.41, 22.194], [2.674, 3.592, 18.98], [6.082, 7.707, 22.563], [2.629, 8.807, 18.934], [4.33, 7.664, 20.607], [6.076, 0.018, 22.612], [0.674, 7.466, 18.517], [9.724, 4.894, 14.511], [6.838, 7.795, 14.828], [9.702, 0.347, 11.231], [4.016, 6.801, 12.166], [0.767, 1.815, 11.842], [7.714, 2.047, 14.46], [9.836, 9.271, 13.01], [7.337, 6.94, 10.984]]}, "run_times": ["melt and quench of 2 cells with the learned potential PET-MAD, 64 runs (152 atoms): 1,801 to 5,402 s each on 4 vCPUs (AMD EPYC, Intel Xeon).", "r²SCAN relaxation, 128 runs (152 atoms): 85 to 883 s each on 16 vCPUs (AMD EPYC, Intel Xeon).", "HSE06 single point, 4 runs (152 atoms): 352 to 643 s each on 16 vCPUs (AMD EPYC, Intel Xeon)."]}